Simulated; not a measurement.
{"film": "amorphous InGaZnO₄ (cooled at 3 K/ps)", "defect": "an oxygen vacancy", "method": "Plane-wave PAW DFT in VASP 6.6.1, with the potentials In_d, Ga_d_GW, Zn, O and H, at 450 eV, in a periodic amorphous cell of about 72 metal atoms, made self-consistent at the one k-point (¼, ¼, ¼). Each run begins with a rough one in PBEsol, which in a charged cell gives a BRMIX warning, as it starts from neutral atoms. Every run is a single point at a structure that r²SCAN relaxed in our DFT code, in a cell that a learned potential had quenched. A defect's structure is a minimum from a search about one site. It needn't be the lowest there, nor its charge the stable one. The cell has one defect for about 100 O, and a uniform background cancels any charge. Its O are matched to the perfect film's by the least movement, which also names any vacant site, and a distance from the defect is from the nearest of that site and its H. r²SCAN and LAK are meta-GGAs, and HSE06 is a screened hybrid. A shift is a core electron's binding energy, as XPS sees it, less its element's mean in the perfect cell. An initial-state shift has no hole, and is that of the depth of r²SCAN's 1s level, for the metals too. A shift with the hole comes from the cost in total energy of taking an electron from one atom's O 1s, In 3d, Ga 2p or Zn 2p shell and out of the cell, while the valence electrons relax, without spin, and the atoms and the other core electrons are held. That cost less the 1s level's depth is set against its mean over eight O, or two atoms of that metal, drawn at random from the perfect cell, and the difference is added to the initial-state shift. A defect's cell is aligned with the perfect one on the levels of the half of the atoms that lie furthest from the defect. The atoms described are any hydroxyl's O, the nearest metal to any H on metal and, where electrons are trapped, the nearby metal or pair of metals whose spheres gain most s electrons in r²SCAN. Beside an H, those must also match the metals that hold the electrons in our DFT code. If that leaves no O or no metal, the most changed one is added, which is that within 4 Å whose 1s level the defect moves most, up or down. In, Ga and Zn count as bonded to O within 2.65, 2.35 and 2.5 Å, and to H within 2.45, 2.2 and 2.25, and H to O within 1.3.", "film's_making": "The film is modelled by 8 cubic, periodic and stoichiometric cells of 168 atoms, with no surface and no hydrogen of their own. A learned potential cooled each from a melt, at 3 K/ps from 1,900 to 700 K, at no pressure. r²SCAN relaxed the cells to zero pressure, though a cube keeps a shear stress of about 1 GPa, and aged them: it put a vacancy (neutral, and +2) or a proton at each O, or a hydride beside each metal atom, relaxed, undid that and relaxed again, and kept any form that was over 0.04 eV lower with no O–O or metal–metal bond. A wider search can still find lower ones. A sputtered or ALD film isn't made so, and its structure may differ.", "known_errors": "An initial-state shift can have the wrong sign beside a defect: in our first 450 or so defects, r²SCAN's hole added 0.4 to 1.0 eV at a hydroxyl, and took 0.3 to 1.0 eV from a metal with trapped electrons, 0.2 ± 0.1 from a hydride's metal and 0.1 ± 0.2 from an O beside a vacancy. Beside a charged defect that was alone, with no free carriers, the shifts would be roughly 0.2 eV higher for each positive charge and lower for each negative one, which can be 100% of them, and that isn't added. The few drawn atoms leave the zero of the shifts with a hole unsure by about 0.04 eV, or 8% of a shift of 0.5 eV. In five defects' cells, a cutoff of 600 eV or four k-points moved r²SCAN's shifts by at most 0.01 eV, or 2% of their mean size. Between gases, such shifts were within about 5% of those of PySCF with all electrons, though each metal had only two or three gases. No larger cell was tried, and no second code has repeated a film.", "lab_check": "Against hydroxyls' measured O 1s shifts in eight crystalline hydroxides and oxyhydroxides, r²SCAN's were 14% (0.16 eV) off on average, mostly too small, which passes our bar of 25%. LAK's and HSE06's were 12% off. In amorphous InGaZnO₄, ZnGa₂O₄ and ZnAl₂O₄, seven separations of O 1s from a metal's line, less the same in that metal's own oxide, were 92% (0.23 eV) off in r²SCAN, which misses that bar, though the sources themselves scatter by 0.1 to 0.3 eV. The shifts of metal–metal bonds in GaSe and InSe had the right sign and were 33% too small, but are too few for a test. No shift at a vacancy or a hydride was checked.", "series": "XPS shifts: oxygen vacancies in amorphous InGaZnO₄ (cooled at 3 K/ps)", "cell": {"name": "cell 8, site 93", "atoms_with_no_defect": "In24 Ga24 Zn24 O96", "side_Å": 12.8, "film's_density_g/cm³": 5.88}, "charge": "+2", "metals_about_the_vacant_site_in_the_perfect_film": "In2GaZn", "atoms_within_4_Å_of_the_defect_or_described_below,_by_their_numbers_in_this_cell,_xyz_in_Å": "the vacant site: 0.00 0.00 0.00; In 15: -1.99 -0.61 0.90; O 122: -1.59 -1.40 -0.93; O 161: 1.23 -1.96 0.20; Zn 61: -0.14 2.39 0.17; In 5: 0.24 -1.40 -1.94; Ga 41: 1.77 -1.11 1.70; O 144: 2.49 0.58 1.21; O 106: -1.50 0.90 2.39; O 123: 2.14 -0.38 -2.02; O 153: 1.54 2.70 -0.84; Zn 51: 1.68 1.45 -2.36; O 163: 0.88 2.63 1.69; O 82: -1.71 2.73 -0.65; O 107: -0.15 1.51 -2.93; O 139: 0.77 -1.41 3.14; Ga 40: 2.68 2.37 0.68; O 87: -2.06 -1.92 2.46; O 114: -3.66 0.55 0.59; Ga 45: -1.55 2.58 -2.55", "about_this_form": ["A wider search in r²SCAN has since found a lower form at this site and charge."], "atoms": [{"line": "O 1s of atom 122", "is": "the most changed O within 4 Å", "neighbours_(and_how_many_O_each_metal_has)": "Zn at 1.99 Å (4 O), In at 2.04 Å (4 O), In at 2.10 Å (5 O)", "from_the_defect_Å": 2.31, "in_the_perfect_film": "Zn at 1.88 Å (4 O), In at 2.09 Å (5 O), In at 2.09 Å (6 O)", "moved_from_there_Å": 0.33, "initial-state_shift_in_r²SCAN_eV": 0.55, "of_which_the_change_from_the_perfect_film_eV": 0.79, "shift_with_the_hole_eV": {"r²SCAN": 0.37, "LAK": 0.39, "HSE06": 0.42}}, {"line": "Zn 2p of atom 61", "is": "the most changed metal within 4 Å", "neighbours": "O at 1.80, 1.85 and 1.99 Å; nearest metal Zn at 2.85 Å", "from_the_defect_Å": 2.4, "in_the_perfect_film": "O at 1.88, 1.94, 1.96 and 2.01 Å; nearest metal Zn at 2.89 Å", "moved_from_there_Å": 0.41, "initial-state_shift_in_r²SCAN_eV": 1.5, "of_which_the_change_from_the_perfect_film_eV": 1.38, "shift_with_the_hole_eV": {"r²SCAN": 1.09, "LAK": 1.06, "HSE06": 1.14}}], "other_atoms_within_4_Å": {"columns": "the atom (and its neighbours), its distance from the defect in Å, its initial-state shift in r²SCAN, and the change in that from the perfect film, in eV", "rows": ["In 15 (4 O, was 5 O) 2.27 0.65 0.60", "O 161 (InGa2) 2.32 0.21 0.38", "In 5 (5 O, was 6 O) 2.40 0.25 0.09", "Ga 41 (4 O) 2.69 0.54 0.73", "O 144 (InGa2Zn) 2.82 0.81 0.17", "O 106 (In2Zn2) 2.96 0.87 0.54", "O 123 (InGaZn) 2.97 0.16 0.38", "O 153 (Ga2Zn2) 3.22 0.86 0.44", "Zn 51 (4 O) 3.24 -0.03 0.15", "O 163 (InGaZn2) 3.25 0.27 0.40", "O 82 (GaZn3) 3.28 0.71 0.53", "O 107 (GaZn2, was InGaZn2) 3.30 -0.15 -0.13", "O 139 (In2Ga, was InGa) 3.52 -0.10 0.55", "Ga 40 (5 O) 3.64 0.65 0.35", "O 87 (In2GaZn) 3.74 0.23 0.03", "O 114 (InGaZn) 3.75 0.33 0.22", "Ga 45 (4 O) 3.95 0.01 0.02"]}, "initial-state_shifts_in_r²SCAN_of_the_cell's_95_O": {"mean_change_from_the_perfect_film_of_the_12_within_4_Å_eV": 0.36, "greatest_eV": {"here": 0.98, "at_the_same_sites_in_the_perfect_film": 0.76}, "number_over_+0.8_eV": {"here": 6, "at_the_same_sites_in_the_perfect_film": 0}}, "rough_addition_to_the_shifts_beside_the_defect_if_it_were_alone,_with_no_background_or_free_carriers,_as_a_point_charge_in_the_film's_calculated_static_permittivity_eV": 0.41, "mean_seconds_for_one_hole_on_16_vCPUs,_with_the_last_two_starting_from_r²SCAN's_orbitals": {"the start in PBEsol": 260, "r²SCAN": 405, "LAK": 448, "HSE06": 2788}, "run_times": ["r²SCAN ground state, with core levels and field gradients, in VASP, 2 runs (167 to 168 atoms): 485 to 799 s each on 16 vCPUs (AMD EPYC).", "single points with a core hole in r²SCAN, then LAK, then HSE06, in VASP, 2 runs (167 atoms): 3,846 to 3,960 s each on 16 vCPUs (AMD EPYC, Intel Xeon).", "LAK ground state, with core levels and field gradients, in VASP (167 atoms): 907 s on 16 vCPUs (AMD EPYC).", "HSE06 ground state, with core levels and field gradients, in VASP (167 atoms): 3,050 s on 16 vCPUs (AMD EPYC)."]}